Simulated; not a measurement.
{"formula": "TbPO4", "space_group": "I4_1/amd", "property": "relaxed structure and ground state", "method": {"name": "revPBE", "program": "our DFT code", "in_general": "The crystal is relaxed with density functional theory in our DFT code, a plane-wave PAW code, using revPBE, a GGA functional, with spin. DFT starts from a learned potential's guess (PET-MAD or PET-OMat) where that lies near the starting structure, and from the starting structure too where the guess goes far. A few collinear magnetic orders are tried wherever a moment survives, and the relaxation keeps the starting symmetry unless such an order lowers it. All this is at 0 K, for perfectly ordered crystals, without zero-point energy, spin–orbit coupling, a Hubbard U or long-range dispersion forces.", "caveats": ["Holding 4f in the core can leave false steps in formation energy against La and Lu, which keep it in the valence. We haven't measured them in revPBE. A frozen 4f shell overstates the lanthanides' contraction. In our r²SCAN tests against measured cells, insulators' volumes were typically 2% too large with Pr or Nd and 1 to 2% too small with Dy to Tm, against 0.5% too large with Y, La or Lu.", "Our PAW files hold the 4f electrons of Tb in the core, as those of a trivalent ion, so its 4f moments and levels are left out unless a method treats that shell by name."]}, "notes": ["Tb is calculated as trivalent, with its 4f electrons held in the core, so their moment and levels are left out. Its PAW file is pslibrary's, regenerated by Quantum ESPRESSO 7.5's atomic code with an added f projector that was set by agreement with VASP.", "Holding 4f in the core can leave false steps in formation energy against La and Lu, which keep it in the valence. We haven't measured them in revPBE. A frozen 4f shell overstates the lanthanides' contraction. In our r²SCAN tests against measured cells, insulators' volumes were typically 2% too large with Pr or Nd and 1 to 2% too small with Dy to Tm, against 0.5% too large with Y, La or Lu."], "values": {"volume_Å3_per_atom": 12.72, "density_g_per_cm3": 5.52, "formation_energy_eV_per_atom": -2.849, "band_gap_eV": 5.83, "least_direct_gap_eV": 5.83, "magnetic_order_without_4f_moments": "none"}, "structure": {"origin_choice": 2, "cell": {"a": 7.073, "c": 6.104}, "sites": [["Tb", "4a", 0, 0.75, 0.125], ["P", "4b", 0, 0.25, 0.375], ["O", "16h", 0, 0.0774, 0.2152]], "relaxed_in": "revPBE", "starting_structure": "a measured one from the Crystallography Open Database", "before_relaxation": {"space_group": "I4_1/amd", "origin_choice": 2, "cell": {"a": 6.931, "c": 6.061}, "sites": [["Tb", "4a", 0, 0.75, 0.125], ["P", "4b", 0, 0.25, 0.375], ["O", "16h", 0, 0.0764, 0.2175]]}}, "measured": ["Measured at an unlisted temperature: a = 6.931 Å and c = 6.061 Å (Ni et al., American Mineralogist 80, 21, 1995; COD 9001655). The relaxed volume is 4.9% larger. In the measured cell, the relaxed fractional coordinates put every atom within 0.02 Å of its measured place."], "notes_on_the_results": {"notes": ["Relaxed TbPO₄: space group I4_1/amd, 12 atoms in the primitive cell, 12.72 Å³ per atom, 5.52 g/cm³", "Neighbours: Tb has 8 O (4 at 2.38 and 4 at 2.41 Å) [distorted TbO₈ triangular dodecahedron]. P has 4 O at 1.56 Å. O has 1 P at 1.56 Å and 2 Tb at 2.38 and 2.41 Å. The shortest Tb–Tb distance is 3.85 Å.", "Formation energy: −2.849 eV per atom, from hcp Tb (space group P6_3/mmc), black P (space group Cmce; measured enthalpies start from red P or else from white P, which lies higher) and O₂ molecules.", "Magnetism: no moments survive from a start with parallel spins. Tb's 4f moment is left out, since its 4f electrons are held in the core.", "Band gap (revPBE): 5.83 eV, direct, at Γ."]}, "run_times": {"this_calculation": ["Our DFT code, revPBE single point, 2 runs (12 atoms): 7 s (4×4×4 k-mesh, spin-polarised) and 8 s (256 k-points) on 4 vCPUs.", "Our DFT code, revPBE relaxation (12 atoms, 4×4×4 k-mesh, 7 steps): 22 s on 4 vCPUs (AMD EPYC).", "Our DFT code, revPBE single point with band energies, 3 runs (12 atoms, 4×4×4 k-mesh): from 5 s (bands at 9 k-points) to 8 s (bands at 60 k-points) on 4 vCPUs (AMD EPYC), summing to 18 s.", "Together these used 3.7 vCPU-minutes."]}}